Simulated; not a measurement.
{"formula": "CdBeS2", "space_group": "Pmc2_1", "property": "a calculation that gave no result", "of": {"calculation": "a search for hops corrected by DFT", "settings": {"ion": "Be", "by": "interstitial", "directions": 1}}, "method": {"name": "a search for hops corrected by DFT, for the crystal as relaxed in r²SCAN", "program": "UPET 0.3.1, and the DFT code"}, "notes": ["The remaining notes are on the crystal's structure and ground state.", "The gap in r²SCAN is typically 20 to 30% too narrow, by our tests."], "structure": {"cell": {"a": 3.695, "b": 6.698, "c": 6.224}, "sites": [["Cd", "2a", 0, 0.1755, 0], ["Be", "2b", 0.5, 0.3453, 0.4942], ["S", "2a", 0, 0.193, 0.4058], ["S", "2b", 0.5, 0.3787, 0.8335]], "relaxed_in": "r²SCAN", "starting_structure": "a calculated one from the Alexandria database"}, "ground_state": {"method": "r²SCAN", "program": "dft", "energy_above_hull_meV_per_atom": 63, "magnetic_order": "none"}, "notes_on_the_results": {"notes": ["No barrier is given for interstitial Be, since one candidate hop's saddle wasn't reached or wasn't sought, and the learned potential's rough energy halfway along it, 0.21 eV in this supercell, leaves open that this hop gives a lower path, once 0.05 eV is allowed for that energy's error. The search ran in the learned potential PET-MAD, in a supercell of 48 atoms that repeats every 9.1 Å, with the crystal's lattice held. The interstitial is made by adding Be²⁺, against a uniform background charge. As the potential relaxes it, without DFT, the interstitial can rest in several forms. Form A is at (0.00, 0.48, 0.33), with 3 S at 2.00 Å, 2 Cd at 2.78 to 3.00 Å and 2 Be at 2.47 Å. Form B, which is 0.15 eV higher, is at (0.00, 0.67, 0.20), with 3 S at 2.00 Å, 1 Cd at 2.55 Å and 2 Be at 2.43 Å. Form C, which is 0.44 eV higher, is a pair of Be atoms 2.28 Å apart that share one Be site. Form D, which is 0.68 eV higher, is at (0.00, 0.17, 0.75), with 4 S at 2.14 to 2.25 Å, 2 Cd at 2.71 to 2.95 Å and 2 Be at 2.80 Å (1 atom of Cd has moved 1.5 Å). In r²SCAN, with the potential's correction for the cell's size, form A is the lowest, and form B is 0.17 eV higher and form C is 0.48 eV higher. Energies are counted from the interstitial's lowest form, and the potential's values, with the same correction for the cell's size, are in brackets. Those values, all of the potential's other figures below and the lengths of the hops come from structures that the potential relaxed and DFT didn't. The interstitial's hop calculated in r²SCAN is one from form A to form C, in which 2 atoms move together, by 1.41 and 1.19 Å, with its saddle at 0.54 eV (0.47). The potential's own energies, on structures that it relaxed and DFT didn't, give 0.47 eV. Taken as they stand, DFT's give a path along a at 0.54 eV, which includes +0.04 eV for the cell's size, from structures that the potential relaxed and DFT didn't. That figure is at best an upper limit, and doesn't count as a value. In the supercell the potential has 0.43 eV for the saddle that limits its own easiest path, and on the same structures, with no atom moved, a second potential, PET-OMat, has 0.38 eV."]}, "run_times": {"this_calculation": ["The learned potential PET-MAD, relaxations and nudged elastic bands for an interstitial's hops, then single points of the smaller cell in PET-OMat (49 atoms, at least 15 paths, minima and saddles relaxed again with 289 atoms): 74 min on 16 vCPUs (AMD EPYC).", "The learned potential PET-MAD, finite-difference Hessian to precondition DFT's steps, 4 runs (49 atoms): 39 to 43 s each on 4 vCPUs (AMD EPYC), summing to 2.7 min.", "r²SCAN single point, 8 runs (49 atoms, 1 k-point, charged cell): 13 to 38 s each on 4 vCPUs, summing to 2.8 min.", "Together these used 20 vCPU-hours."]}}